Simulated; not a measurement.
{"formula": "ZrSe3", "space_group": "Cmcm", "property": "band gap under pressure", "method": {"name": "r²SCAN+rVV10, from cells of slightly less and more volume with the shape and atoms relaxed, at 0 K", "program": "dft", "known_error": "In our tests of r²SCAN on nine mostly stiff crystals without moments, the gap's dE/d ln V was on average 1.0 eV from the measured one and its dE/dP 7 meV per GPa, though a soft crystal's error per GPa can be many times that."}, "notes": ["Its molecules, chains or layers are only weakly bound to one another, so the modulus, and any slope per GPa, is rough."], "caution": "Some of these results are doubtful; see the notes after them.", "structure": {"cell": {"a": 5.436, "b": 19.131, "c": 3.763}, "sites": [["Zr", "4c", 0, 0.173, 0.25], ["Se", "4c", 0, 0.7232, 0.25], ["Se", "8g", 0.2162, 0.9121, 0.25]], "relaxed_in": "r²SCAN+rVV10", "starting_structure": "a calculated one from the Alexandria database"}, "values": {"gap_slope_with_pressure_meV_per_GPa": -138, "gap_slope_with_log_volume_eV": 4.51, "least_direct_gap_slope_with_log_volume_eV": null, "hydrostatic_bulk_modulus_GPa": 32.7}, "ground_state": {"method": "r²SCAN+rVV10", "program": "dft", "energy_above_hull_meV_per_atom": 6, "band_gap_eV": 0.56, "magnetic_order": "none"}, "notes_on_the_results": {"notes": ["With 2% less and more volume (steps of 0.02 in ln V), and the shape and atoms relaxed, the pressure changes by +0.73 and −0.58 GPa, which is a bulk modulus of 32.7 GPa. Each 1% of volume changes a by 0.26%, b by 0.60% and c by 0.15%.", "The r²SCAN+rVV10 gap changes by −96 meV when squeezed and by +84 meV when stretched, so dE/d ln V is 4.51 eV and dE/dP is −137.9 meV per GPa.", "The least direct gap changes by −92 meV when squeezed and by +29 meV when stretched. Those make no single slope. The squeezed side alone gives a dE/d ln V of 4.62 eV and the stretched side 1.46, and neither counts as a result.", "In this method a strain lowers the structure's energy, so it is mechanically unstable, and these results are for it with its symmetry kept.", "The remaining notes are on the crystal's structure and ground state.", "The crystal lies 6 meV per atom above another structure of this formula, a measured one (COD 1538873) in space group P2_1/m.", "At its size, the gap in r²SCAN+rVV10 is typically 20 to 40% too narrow, by our tests, and can be under half the real one."]}, "run_times": {"this_property": ["r²SCAN+rVV10 relaxation in a fixed cell, 8 runs (8 atoms, 192 k-points): from 5 s (1 step) to 25 s (5 steps) on 16 vCPUs, summing to 82 s.", "r²SCAN+rVV10 single point with band energies, 3 runs (8 atoms, 120 k-points, bands at 38 k-points): 9 to 14 s each on 4 vCPUs (AMD EPYC), summing to 32 s.", "Together these used 24 vCPU-minutes."]}}